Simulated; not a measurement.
{"formula": "TeO2", "space_group": "Pbca", "property": "point defect", "of": {"defect": "interstitial Te"}, "method": {"name": "HSE06 supercell at one k-point, with the atoms held where r²SCAN+rVV10 left them after a search in PBEsol, and corrected for its size", "program": "VASP 6.6.1, with our DFT code for the band gap and the permittivities, and pydefect 0.10.1 for the correction", "known_error": "This sort of defect wasn't checked systematically, but donors' levels deeper than 0.1 eV were 0.3 eV from measured ones on average, and anion vacancies' 0.5 eV."}, "notes": ["Charges from +4 to 0 were calculated, in a supercell of 96 atoms whose images lie 11.2 Å apart. There, at one mean-value k-point, away from Γ, VASP relaxed 22 defect structures with PBEsol, and then, with r²SCAN+rVV10, the best at each charge that the defect held. A relaxation stops, often at its first step in the second functional, once it is predicted to gain under 4 meV more in the first or 8 meV in the second, and that gain is counted. One that runs out of steps may have up to 50 meV left. The size correction (after Kumagai and Oba) uses a static permittivity of 8 to 23 by axis.", "Only its likeliest places were calculated, so a lower one may have been missed. Only the nearest neighbours are listed, so longer bonds may be left out.", "The remaining notes are on the crystal's structure and ground state.", "A real form can lie above another if it is made at high pressure or temperature. DFT can also misrank two forms, as r²SCAN puts rutile above anatase, and hcp Co above bcc.", "The gap in r²SCAN+rVV10 is typically 20 to 30% too narrow, by our tests."], "caution": "Some of these results are doubtful; see the notes after them.", "values": {"host_band_gap_eV": 3.29, "stable_charges": [4, 2, 0], "further_charges_may_be_stable": true, "transition_levels": [{"charges": "+4/+2", "above_valence_band_eV": 1.04, "below_conduction_band_eV": 2.25}, {"charges": "+2/0", "above_valence_band_eV": 2.14, "below_conduction_band_eV": 1.15}]}, "structure": {"cell": {"a": 5.359, "b": 5.61, "c": 12.159}, "sites": [["Te", "8c", 0.0205, 0.123, 0.1177], ["O", "8c", 0.139, 0.1697, 0.9715], ["O", "8c", 0.2137, 0.0808, 0.6666]], "relaxed_in": "r²SCAN+rVV10", "starting_structure": "a measured one from the Crystallography Open Database"}, "ground_state": {"method": "r²SCAN+rVV10", "program": "our DFT code", "energy_above_hull_meV_per_atom": 7, "magnetic_order": "none"}, "notes_on_the_results": {"notes": ["VASP then ran HSE06 on five of the defect's structures and on the perfect cell, with the atoms held. Those are the states that were stable in r²SCAN or might become so, and the hybrid hasn't tested any other charge. The valence-band top is the perfect cell's highest level, moved by r²SCAN's step from its k-point to the true top, and the gap of 3.3 eV is HSE06's by our DFT code. These values leave out spin–orbit coupling, which narrows the ground state's gap by 0.07 eV.", "As the Fermi level rises through the gap, the defect's charge goes from +4 to +2, then 0. (+4/+2) lies 1.04 eV above the valence-band top and 2.25 eV below the conduction-band bottom. It takes more than one electron at once (negative U), and there the charge +3 lies 0.60 eV higher. (+2/0) lies 2.14 eV above the valence-band top and 1.15 eV below the conduction-band bottom. It takes more than one electron at once (negative U), and there the charge +1 lies 0.23 eV higher. No negative state was found to be stable in the gap.", "Counting from the valence-band top, the study from r²SCAN+rVV10's energies, in the same gap, has (+4/+2) at 0.98 eV; (+2/0) at 2.08 eV.", "At a charge of +4, it has 5 O at 1.94 to 2.29 Å, and one Te atom has moved 0.9 Å away from it. At a charge of +2, it has 3 O at 1.89 to 2.27 Å, and one Te atom has moved 1.5 Å away from it. At a charge of 0, it has 2 O at 2.04 to 2.36 Å, and one Te atom has moved 1.0 Å away from it.", "At a charge of +4, HSE06 leaves a force of 0.8 eV/Å, net of any in the perfect cell, on an atom, so that state might gain up to some tenths of an eV by relaxing.", "No run was made at a negative charge, since the search stops where PBEsol shows no level of the defect's own for more electrons, so such a state isn't ruled out. The search stops at a charge of +4, though the defect has more electrons to lose. So a level may be missing where the Fermi level is low.", "HSE06 often makes so wide a gap too narrow, by a few tenths of an eV or, in the widest, by over 2 eV, so levels may lie further from one edge or both than is given, and one just inside the true gap may be missed.", "The remaining notes are on the crystal's structure and ground state.", "The crystal lies 7 meV per atom above another structure of this formula, a measured one (COD 1530871) in space group P4_32_12, whose strongest bonds, judged by their lengths, form a three-dimensional network."]}, "run_times": {"this_property": ["Our DFT code, r²SCAN single point, 2 runs (24 atoms): 9 s (24 k-points) and 24 s (100 k-points) on 4 vCPUs (AMD EPYC).", "Our DFT code, r²SCAN single point with band energies (24 atoms, 24 k-points, bands at 70 k-points): 13 s on 16 vCPUs (AMD EPYC).", "Our DFT code, r²SCAN single point with band energies, 2 runs (24 atoms): 12 s (24 k-points, bands at 12 k-points) and 24 s (64 k-points, bands at 4 k-points) on 4 vCPUs (AMD EPYC).", "Our DFT code, HSE06 single point with band energies (24 atoms, 24 k-points, bands at 1 k-point): 91 s on 16 vCPUs (AMD EPYC).", "Our DFT code, r²SCAN DFPT Γ-point phonons, permittivity and Born charges with their ground state (24 atoms, 48 k-points, further k-points of its own for the field's response): 84 s on 16 vCPUs (AMD EPYC).", "pydefect, finite-size charge corrections, 25 runs: 2 to 4 s each on 4 vCPUs (AMD EPYC), summing to 77 s.", "Its runs, timed or not, include those on the perfect crystal, and the semilocal search for the defect's structures."]}}